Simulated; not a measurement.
{"step": "MoCp2Cl2* → Mo(cyclo[CCHCHCHCH])CpCl2* + H*", "covered_by": "O*, 20 in the cell, or 11.4 a nm²", "abbreviations": {"Cp": "cyclopentadienyl, C5H5"}, "face": "Mo(110)", "about": "Part of a network of reactions for the thermal atomic layer deposition of Mo on itself. The slab was cut from the crystal at rev-vdW-DF2's lattice (a = 3.149 Å), and is 6.7 Å thick, with its lowest 50% of atoms held. In rev-vdW-DF2's tests of this slab with Cl, CO and an adatom, a finer k-mesh than the energies' moved an energy of adsorption by up to 0.03 eV (1.5%), a wider cell (where the site was the same) by 0.02 eV (0.8%), and more held layers by 0.02 eV (0.9%), where the percentages are of those energies' mean size. ", "method": "Plane-wave PAW DFT in our DFT code. rev-vdW-DF2 made the structures and vibrations, from starts that learned potentials proposed, and r²SCAN+rVV10, optB88-vdW and RPBE are single points on those structures. optB88-vdW is close kin to rev-vdW-DF2, so their agreement shows little. RPBE has no dispersion, so it binds large fragments too weakly, to the slab and to each other. A star marks what is adsorbed. Energies are electronic, with no zero-point energy unless they say so. PET-MAD ran with D3 dispersion. The slab is Mo100, with its lowest 50 atoms held, in a cell of 1.75 nm² by 27.5 Å, with a dipole correction. Its k-mesh is 2×2 shifted for structures and 3×3 for energies, which are extrapolated from a Gaussian smearing of 0.2 eV. Each energy had a search for lower electronic states. rev-vdW-DF2's also tested for a magnet, and the other methods have spin only where it found one. In a bond or a structure the slab's atoms are marked (s) and the layer's (l), and z is from the slab's highest atom under the layer alone. Atoms count as bonded within 1.22 times the sum of their covalent radii plus 0.1 Å, and hollows of different stacking aren't told apart. Wavenumbers are with the slab held still, so by the reduced mass the stretch of a bond to one of its atoms is too low, by up to about half where that atom is much the lighter. The layer is held still too, so the stretch of a heavy atom's bond to one of its light atoms can be several times too low. The layer's copies are spectators, and whatever the equation names is added to them. Every structure has that same count, which stay whole on the slab but are arranged anew, and its energy is taken against the layer alone, as its own search arranged it, which needn't be the lowest way. What is added can squeeze the spectators into the rest of a small cell, which can cost more than on a wide face at this coverage. Only a metal atom that is added, bare or in a complex, may bond to spectators, and not if one of its ligands is their like. Any other bond to one counts as another species, and so as another step. Whether such a layer would form, or last at a process's temperature, isn't tested here. Each reactant and product is at its lowest found, in a cell of its own with the whole layer. But MoCp2Cl2* was sought by landing the free molecule, so a lower form may lie behind a barrier. A path may pass through such a form, and the values still count from the given one.", "the_layer_alone_in_rev-vdW-DF2": {"copies_by_their_bonds": {"O to 3 Mo": 16, "O to 4 Mo": 4}}, "search": "The learned potential PET-MAD began 18 scans and 40 guesses with the bonds half made, tried tops in 96 further arrangements of the spectators, and refined the lowest. Another search began from a low pose of MoCp2Cl2* that DFT had relaxed. DFT tried only the lowest few paths, and a lower one may exist. Moves between sites, of the spectators too, are taken to be faster than the step.", "known_errors": ["Against 15 barriers of small molecules on Ru, Rh, Ir and NiAl, derived from measurements (three are those of functionals that match molecular beams, one of them RPBE), the mean absolute error was 0.41 eV (46% of the mean size) in rev-vdW-DF2, 0.50 (55%) in r²SCAN+rVV10, 0.35 (39%) in optB88-vdW and 0.16 (18%) in RPBE. On average rev-vdW-DF2 put the 7 from the gas 0.56 eV (77%) too low, the 5 splittings on the surface 0.29 eV (31%) too low and the 3 recombinations 0.28 eV (22%) too high. In rev-vdW-DF2, 29 differences between them of over 0.2 eV (0.87 on average) were 58% off, and 86% had the right sign. So rev-vdW-DF2 missed our pass mark (0.2 eV and 25%, with differences under 50% off and 85% right in sign). RPBE met it. Trends between faces are barely tested. No measured case had a halogen, a precursor or a large ligand, or was on Mo or a silicide.", "In all 26 whole reactions that were checked against tabulated enthalpies (of metal halides, carbonyls and RuO₄), all four methods put the way from the gaseous precursor to the film too far uphill, by a mean 1.6 to 1.9 eV a molecule (47% to 57% of the mean size). Their spread doesn't show this error, and how it's shared among the steps is unknown.", "That check is of clean faces. Among spectators only two values were checked, water's binding among O on Ru and CO's barrier to burning among O on Rh (with 0.44 of a layer, against the measured 0.5), and the mean absolute error was 0.18 eV (20% of the mean size) in rev-vdW-DF2, 0.33 (37%) in r²SCAN+rVV10, 0.18 (21%) in optB88-vdW and 0.27 (30%) in RPBE. These are too few for a pass.", "A lower arrangement may exist. A fragment that is no step's reactant has seldom had such a start.", "Of 161 random states and tops on covered faces, a search twice as long from another seed found one lower by over 0.1 eV for 29 (18%), by 1.12 eV at most, and only a higher one for 25. It found one for 1 of the 2 that had none.", "In 14 random cases with no spin in the narrower cells, VASP's r²SCAN+rVV10 gave the saddles' heights over their two ends within 0.008 eV of this program's on average (1.0% of their mean size), and 0.04 eV at worst."], "outcome": "The top is a saddle that was converged on DFT's forces, with a negative curvature along its mode. DFT relaxations from its two sides gave the structures before and after it. Those could stop at 0.05 eV/Å, so either may be a shelf and no true minimum.", "top_above_the_reactants_eV": {"covered": {"rev-vdW-DF2": 1.45, "r²SCAN+rVV10": 1.47, "optB88-vdW": 1.54, "RPBE": 1.88, "range": "0.43 eV, 27% of their mean size (0.09 eV without RPBE)"}, "clean": {"rev-vdW-DF2": 0.02, "r²SCAN+rVV10": 0.02, "optB88-vdW": 0.03, "RPBE": 0.03}}, "top_above_the_free_molecule_eV": {"covered": {"rev-vdW-DF2": -1.26, "r²SCAN+rVV10": -1.59, "optB88-vdW": -1.31, "RPBE": 0.97, "range": "2.56 eV, 200% of their mean size (0.33 eV without RPBE)", "signs": "differ, but only by RPBE's"}, "clean": {"rev-vdW-DF2": -3.26, "r²SCAN+rVV10": -3.59, "optB88-vdW": -3.06, "RPBE": -0.89}}, "rise_of_the_top_from_the_clean_face_eV": {"rev-vdW-DF2": 2.0, "r²SCAN+rVV10": 1.99, "optB88-vdW": 1.76, "RPBE": 1.86, "range": "0.24 eV, 13% of their mean size (0.24 eV without RPBE)", "signs": "agree"}, "rates": {"about": "By transition-state theory, at kT/h over the highest in free energy of the top and the two sides, with no tunnelling, diffusion or count of equivalent paths. Where two fragments meet, a constant is per site, and is to be multiplied by both coverages. The adsorbate's atoms vibrate harmonically on a rigid slab, with imaginary modes and those under 50 cm⁻¹ raised to that, which understates the entropy of what is loosely bound. They leave out the layer's own vibrations and the entropy of its arrangements. The products apart have no energy here, so no rise to them is counted.", "°C": [200, 300, 400], "forward": {"rev-vdW-DF2_zero_point_change_to_the_top_eV": -0.16, "rev-vdW-DF2_prefactor_over_the_top_at_300_°C_per_s": "1.8e+12", "log10_rate_constant_per_s": {"rev-vdW-DF2": [-1.5, 1.0, 2.7], "r²SCAN+rVV10": [-1.7, 0.8, 2.6], "optB88-vdW": [-2.5, 0.1, 2.0], "RPBE": [-6.1, -2.9, -0.6], "range": [4.6, 3.9, 3.3], "range_without_RPBE": [1.0, 0.9, 0.7]}}, "from_the_gas": {"about": "Of an ideal gas that is trapped at every collision, and then either leaves or takes this step, on 15 sites a nm². It assumes a free way to where the path begins, which may be a ready hole in the layer, so the real chance may be orders of magnitude lower.", "collisions_per_site_and_s_at_10_Pa": [4700.0, 4300.0, 3900.0], "log10_chance_per_collision_if_the_way_in_is_free": {"rev-vdW-DF2": [0.0, 0.0, 0.0], "r²SCAN+rVV10": [0.0, 0.0, 0.0], "optB88-vdW": [0.0, 0.0, 0.0], "RPBE": [-15.5, -13.8, -12.5], "range": [15.5, 13.8, 12.5], "range_without_RPBE": [0.0, 0.0, 0.0]}}}, "in_rev-vdW-DF2": {"apart": {"MoCp2Cl2*": "Cl to 1 Mo; Cl to 2 Mo", "H*": "H to 3 Mo"}, "along_the_path": {"before": {"eV_against_the_top_on_the_structures_mesh": -1.47, "parting_C14–H15_Å": 1.09, "bonded": "Cl to 1 Mo; Cl to 2 Mo"}, "top": {"eV_against_the_top_on_the_structures_mesh": 0.0, "parting_C14–H15_Å": 1.5, "bonded": "C to 1 Mo; H to 2 Mo; Cl to 2 Mo (×2)"}, "after": {"eV_against_the_top_on_the_structures_mesh": -0.46, "parting_C14–H15_Å": 2.4, "bonded": "C to 1 Mo; H to 3 Mo; Cl to 1 Mo; Cl to 2 Mo"}}, "at_the_top": {"bonds_to_the_slab_Å": {"C14–Mo(s)": [2.31], "H15–Mo(s)": [1.79, 2.15], "Cl22–Mo(s)": [2.53, 2.98], "Cl23–Mo(s)": [2.55, 2.62]}, "own_bonds_Å": {"Mo1–C2": 2.27, "Mo1–C4": 2.23, "C2–C4": 1.44, "Mo1–C6": 2.3, "C4–C6": 1.44, "Mo1–C8": 2.4, "C6–C8": 1.42, "Mo1–C10": 2.38, "C2–C10": 1.43, "C8–C10": 1.42, "Mo1–C12": 2.32, "Mo1–C14": 2.31, "C12–C14": 1.45, "Mo1–C16": 2.32, "C14–C16": 1.45, "Mo1–C18": 2.33, "C16–C18": 1.41, "Mo1–C20": 2.33, "C12–C20": 1.41, "C18–C20": 1.43, "Mo1–Cl22": 2.52, "Mo1–Cl23": 2.52}, "bader_charge_e": -0.25, "bader_charges_e": {"Mo1": 1.39, "C2": -0.14, "C4": -0.13, "C6": -0.14, "C8": -0.08, "C10": -0.1, "C12": -0.09, "C14": -0.29, "C16": -0.1, "C18": -0.11, "C20": -0.11, "Cl22": -0.56, "Cl23": -0.54}, "work_function_eV": {"the_layer_alone": 6.07, "with_it": 4.06}, "wavenumbers_cm-1": "947i 47 50 57 84 94 115 136 169 190 208 225 225 245 248 254 321 336 343 367 370 398 566 573 584 587 701 792 799 818 820 822 826 836 852 878 900 902 927 951 985 990 1001 1040 1045 1054 1065 1105 1115 1178 1248 1277 1336 1350 1365 1386 1412 1414 1415 1694 3122 3128 3132 3139 3142 3150 3154 3164 3165", "to_the_nearest_spectators_Å": ["C14–O(l) 2.62", "C14–O(l) 2.67", "Cl23–O(l) 2.85"], "structure_Å": "Mo1 0.00 0.00 3.91; C2 1.78 -0.02 5.32; H3 2.45 0.84 5.44; C4 0.57 -0.29 6.04; H5 0.15 0.32 6.84; C6 0.04 -1.56 5.60; H7 -0.85 -2.06 5.97; C8 0.96 -2.07 4.64; H9 0.85 -3.00 4.09; C10 2.01 -1.14 4.46; H11 2.83 -1.26 3.75; C12 -2.20 0.66 3.57; H13 -2.97 -0.05 3.27; C14 -1.35 1.41 2.67; H15 -0.65 1.01 1.40; C16 -0.49 2.23 3.50; H17 0.26 2.93 3.12; C18 -0.81 1.98 4.85; H19 -0.33 2.45 5.70; C20 -1.86 1.01 4.89; H21 -2.32 0.60 5.79; Cl22 -0.77 -1.73 2.25; Cl23 1.62 0.53 2.05; Mo(s) -1.95 1.82 0.48; Mo(s) 0.78 1.67 -0.07; Mo(s) -0.28 -3.55 -0.05; Mo(s) -1.25 -0.99 -0.12; Mo(s) 1.59 -0.91 -0.13; O(l) -1.53 3.62 1.28; O(l) -2.94 0.11 0.96; O(l) 2.85 -1.87 1.11"}}, "notes": ["MoCp2Cl2* is bound differently on the clean face (Mo to 1 Mo; C to 2 Mo (×2); C to 1 Mo (×3); H to 1 Mo; Cl to 2 Mo; Cl to 1 Mo), so the two faces' values are of unlike states.", "The two faces' tops are bound in unlike ways, so their difference includes a change of path."], "doubts": ["The barrier to getting through the layer from the gas has no estimate here, and may be what limits this step.", "Some of these results are doubtful; see the notes after them."], "notes_on_the_results": {"doubts": ["In rev-vdW-DF2 1 of 5 starts of MoCp2Cl2* on the clean face didn't stay as they were. The lowest of those became Mo(cyclo[CCHCHCHCH])CpCl* + Cl* + H*, 3.15 eV below the given state, which may be short-lived.", "On PET-MAD 28 of 64 starts of MoCp2Cl2* on the clean face broke up, so it may split as it lands. Its state is only the lowest that stayed whole."]}, "run_times": ["a search for a fragment's layers with the learned potential PET-MAD (137 atoms): 3,365 s on 16 vCPUs (AMD EPYC).", "anneals by molecular dynamics, and relaxations with a learned potential, and not DFT (120 atoms): 127 s on one shared H100.", "relaxations with a learned potential, and not DFT (120 atoms): 2 s on one shared H100.", "rev-vdW-DF2 relaxation of a slab in our DFT code, 5 runs (120 atoms): 97 to 233 s each on 16 vCPUs (AMD EPYC, Intel Xeon).", "rev-vdW-DF2 single point on a slab in our DFT code, with a search for lower electronic states, 2 runs (120 atoms): 64 to 420 s each on 16 vCPUs (AMD EPYC).", "a search for a fragment's poses with the learned potential PET-MAD (123 atoms): 696 s on 16 vCPUs (AMD EPYC).", "a search for a step's saddles with the learned potential PET-MAD, 3 runs (123 to 143 atoms): 1,842 to 3,086 s each on 16 vCPUs (AMD EPYC, Intel Xeon).", "a search for a fragment's poses among spectators with the learned potential PET-MAD (143 atoms): 1,586 s on 16 vCPUs (Intel Xeon).", "rev-vdW-DF2 search for a saddle and its ends in our DFT code, with the learned potential PET-MAD choosing the steps, 2 runs (143 atoms): 5,226 to 8,171 s each on 16 vCPUs (Intel Xeon).", "a run of our DFT code that needed more memory, 2 runs (120 to 143 atoms): 266 to 386 s each on 16 vCPUs (AMD EPYC, Intel Xeon).", "rev-vdW-DF2 single point on a slab in our DFT code, with a search for lower electronic states, 2 runs (120 to 143 atoms): 310 to 923 s each on 32 vCPUs (AMD EPYC, Intel Xeon).", "r²SCAN+rVV10 single point on a slab in our DFT code, with a search for lower electronic states, 2 runs (120 to 143 atoms): 423 to 529 s each on 16 vCPUs (AMD EPYC, Intel Xeon).", "optB88-vdW single point on a slab in our DFT code, with a search for lower electronic states, 2 runs (120 to 143 atoms): 142 to 233 s each on 16 vCPUs (AMD EPYC, Intel Xeon).", "RPBE single point on a slab in our DFT code, with a search for lower electronic states, 2 runs (120 to 143 atoms): 119 to 198 s each on 16 vCPUs (AMD EPYC, Intel Xeon).", "rev-vdW-DF2 force constants of an adsorbate by finite differences in our DFT code, 4 runs (143 atoms): 2,408 to 3,046 s each on 16 vCPUs (Intel Xeon)."]}